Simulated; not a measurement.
{"formula": "PbTiF5", "space_group": "C2/c", "property": "magnetic ground state among collinear orders", "method": {"name": "r²SCAN+U (U = 1.4 eV on Ti)", "program": "dft", "known_error": "On oxides and halides with a U in our tests, it told rightly whether a magnet has a net moment or is an antiferromagnet in 158 of 184, missed measured ordered moments by 0.3 μB on average, and gave an order to 10 of 11 that really have none. Its competing phases and elements may have used any of our builds. Put on one zero, their energies agreed within 0.13 meV per atom in nine of ten, but about one magnetic run in fifty ended in another state."}, "notes": ["The moments are spins alone, and a site's is that within a sphere whose radius is about 0.4 of its atom's shortest bond.", "The values with spin–orbit coupling rest on a further run, with no atom moved and the spins started along c. All the others leave it out.", "In our tests on five chlorides and bromides, the gap in r²SCAN with a U was up to 1.5 eV too narrow. We have tested no fluoride, whose gap may be several eV too narrow.", "With spin–orbit coupling a gap in r²SCAN+U is usually too narrow, so it needn't be nearer the real one than the gap without.", "A U can give moments to a compound with one d electron that really has none, as it does the metal SrVO₃, and VO₂, whose ions really pair."], "caution": "Some of these results are doubtful; see the notes after them.", "structure": {"cell": {"a": 9.381, "b": 6.939, "c": 7.96, "beta": 113.61}, "sites": [["Pb", "4e", 0, 0.4625, 0.25], ["Ti", "4a", 0, 0, 0], ["F", "4e", 0, 0.0682, 0.25], ["F", "8f", -0.0105, 0.2881, 0.9558], ["F", "8f", 0.2204, -0.0129, 0.6022]], "relaxed_in": "r²SCAN+U (U = 1.4 eV on Ti)", "starting_structure": "a calculated one from the Alexandria database"}, "values": {"magnetic_order": "antiferromagnetic", "kind_of_order_is_decided_in_this_method": true, "net_moment_μB_per_formula_unit": 0.0, "site_moments_μB": {"Ti": [0.7, -0.7]}, "with_spin_orbit": {"sizes_of_spin_moments_μB": {"Ti": 0.69}}, "without_it_on_the_same_k_points": {"sizes_of_spin_moments_μB": {"Ti": 0.7}}, "list_of_orders": [{"order": "spins opposed in all of the Ti–Ti pairs at 3.98 Å and half at 5.83 Å", "energy_meV_per_magnetic_atom": -2.1}, {"order": "spins opposed in all of the Ti–Ti pairs at 3.98 Å and all at 5.83 Å", "energy_meV_per_magnetic_atom": -2.1}, {"order": "the ground state's order (spins opposed in all of the Ti–Ti pairs at 3.98 Å and none at 5.83 Å)", "energy_meV_per_magnetic_atom": -2.0}, {"order": "spins opposed in half of the Ti–Ti pairs at 3.98 Å and none at 5.83 Å", "energy_meV_per_magnetic_atom": -1.0}, {"order": "parallel spins", "energy_meV_per_magnetic_atom": 0}]}, "ground_state": {"method": "r²SCAN+U", "program": "dft", "energy_above_hull_meV_per_atom": 9}, "notes_on_the_results": {"notes": ["By their coarse meshes of k-points, the list's energies can be several meV off.", "Spins are opposed in all of the Ti–Ti pairs at 3.98 Å. The spins form alternating (001) layers, 3.6 Å apart. The pairs that F bridges at over 140° are Ti–F–Ti at 3.98 Å (153°), all opposed.", "This is the lowest state found from nine collinear starts. The list's distances and energies, per Ti, are from rougher runs with fewer k-points, on the structure relaxed from parallel spins. With the full k-points, and relaxed only where that promised a gain, this state lies 2.1 meV per Ti below parallel spins. Relaxing this order promised next to no gain, so its structure is the one to which the parallel start relaxed. The order that is lowest in the list has no final run to set against this one, so the pattern of the opposed spins is in doubt. In rougher runs, whose k-points may differ, another magnetic order lies only 2.1 meV per Ti above the one that is given, and has a gap in r²SCAN+U that is about 0.4 eV narrower. The list leaves out further states, from −1.0 up.", "The electrons with a U may settle in several states, and this is the lowest that a search found in this cell."]}}